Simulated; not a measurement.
{"formula": "Ti2PdPtIn2", "space_group": "P-6m2", "property": "relaxed structure and formation energy", "method": {"name": "r²SCAN", "program": "dft", "known_error": "On alloys and other crystals with few anions or none in our tests, it missed measured formation enthalpies by 0.05 eV per atom and volumes by 1.5% on average. Its competing phases and elements may have used any of our builds. Put on one zero, their energies agreed within 0.13 meV per atom in nine of ten, but about one magnetic run in fifty ended in another state."}, "notes": ["A learned potential took the relaxation's first steps, and DFT finished it. No distortion of lower symmetry was looked for, except any that an order of spins or orbitals brings, so the crystal may be unstable against one.", "The values with spin–orbit coupling rest on a further run, with no atom moved and the spins started along c. All the others leave it out.", "The hull is built from a list of measured and predicted phases of these elements, in the same method. Most of those were relaxed by a learned potential and then loosely by DFT, which in a few left the potential's cell as it was.", "In our tests the cohesive energies of 22 transition metals missed by 0.4 eV per atom on average, and a compound carries its elements' errors in proportion.", "The states at the Fermi level are averaged over about 0.1 eV.", "A label such as In1 counts that element's sites, in the structure's order.", "Our list of phases has no other structure of this formula, so none was compared.", "r²SCAN can give a metal moments that are too large, or that the real one lacks, and can choose the wrong order."], "caution": "Some of these results are doubtful; see the notes after them.", "values": {"formation_energy_eV_per_atom": -0.583, "energy_above_hull_meV_per_atom": 70, "cohesive_energy_eV_per_atom": 4.57, "band_gap_eV": 0.0, "states_at_fermi_level_per_eV_per_atom": 0.5, "unenhanced_sommerfeld_coefficient_mJ_per_K2_per_mol_of_atoms": 1.18, "density_g_per_cm3": 9.96, "volume_Å3_per_atom": 17.43, "magnetic_order": "antiferromagnetic", "kind_of_order_is_decided_in_this_method": true, "net_moment_μB_per_formula_unit": 0.0, "formation_energy_with_spin_orbit_eV_per_atom": -0.579, "band_gap_with_spin_orbit_eV": 0.0, "states_at_fermi_level_with_spin_orbit_per_eV_per_atom": 0.5, "dimensions_of_bonding": 3, "is_polar": false, "nearest_neighbours_Å": {"Pd–In": 2.66, "Pt–In": 2.66, "Ti–Ti": 2.75}, "neighbours": {"Ti": "2 Ti at 2.75 and 2.93 Å, 6 In (3 at 3.00 and 3 at 3.04 Å), 3 Pt at 3.00 Å and 3 Pd at 3.04 Å", "Pd": "5 In (3 at 2.66 and 2 at 2.84 Å) and 6 Ti at 3.04 Å", "Pt": "5 In (3 at 2.66 and 2 at 2.84 Å) and 6 Ti at 3.00 Å", "In1": "3 Pt at 2.66 Å, 2 Pd at 2.84 Å and 6 Ti at 3.00 Å", "In2": "3 Pd at 2.66 Å, 2 Pt at 2.84 Å and 6 Ti at 3.04 Å"}, "shortest_distances_of_other_pairs_Å": {"Pd–Pt": 3.89, "In–In": 3.89}, "lowest_mixture_of_other_formulas": [{"formula": "Pd2In3", "space_group": "P-3m1", "share_of_atoms": 0.417, "formation_energy_eV_per_atom": -0.556, "structure_is_from": "the Materials Project"}, {"formula": "Ti3Pt2In3", "space_group": "P-62m", "share_of_atoms": 0.222, "formation_energy_eV_per_atom": -0.642, "structure_is_from": "Alexandria"}, {"formula": "Ti3Pt", "space_group": "Pm-3n", "share_of_atoms": 0.194, "formation_energy_eV_per_atom": -0.694, "structure_is_from": "the Materials Project"}, {"formula": "Ti5Pt3", "space_group": "P-4m2", "share_of_atoms": 0.167, "formation_energy_eV_per_atom": -0.866, "structure_is_by_analogy": true}], "energy_above_that_mixture_meV_per_atom": 70}, "structure": {"cell": {"a": 4.612, "c": 5.677}, "sites": [["Ti", "2g", 0, 0, 0.2577], ["Pd", "1c", "1/3", "2/3", 0], ["Pt", "1f", "2/3", "1/3", 0.5], ["In", "1d", "1/3", "2/3", 0.5], ["In", "1e", "2/3", "1/3", 0]], "relaxed_in": "r²SCAN", "before_relaxation": {"source": "a calculated one from the Open Quantum Materials Database", "space_group": "P-6m2", "cell": {"a": 4.658, "c": 5.6}, "sites": [["Ti", "2g", 0, 0, 0.2519], ["Pd", "1c", "1/3", "2/3", 0], ["Pt", "1f", "2/3", "1/3", 0.5], ["In", "1d", "1/3", "2/3", 0.5], ["In", "1e", "2/3", "1/3", 0]]}}, "notes_on_the_results": {"notes": ["The formation energy is relative to ω-Ti (lower in r²SCAN than its usual form), fcc Pd (ferromagnetic in r²SCAN, unlike the real metal; the moments lower that metal by about 10 meV per Pd atom), fcc Pt and tetragonal In.", "In its magnetic order, a distortion shifts atoms by up to 0.02 Å, which is averaged out in the structure that is given."]}, "run_times": {"relaxation_and_ground_state": ["The learned potential PET-MAD, first guess at the structure, which DFT may not use (6 atoms): 7 s on 4 vCPUs (AMD EPYC).", "r²SCAN single point, 15 runs: from 7 s (6 atoms, 384 k-points, light settings) to 1.9 min (12 atoms, 192 k-points, spin-polarised, light settings) on 4 vCPUs (Intel Xeon), summing to 11 min.", "r²SCAN single point, 5 runs (spin-polarised): from 19 s to 90 s (both of those: 12 atoms, 864 k-points) on 16 vCPUs, summing to 3.3 min.", "r²SCAN relaxation, 11 runs: from 12 s (6 atoms, 12×12×12 k-mesh, 5 steps) to 67 s (12 atoms, 864 k-points, spin-polarised, 4 steps) on 16 vCPUs (Intel Xeon), summing to 6.2 min.", "r²SCAN relaxation (6 atoms, 448 k-points, 5 steps): 17 s on 4 vCPUs (Intel Xeon).", "r²SCAN single point with band energies (12 atoms, 864 k-points, bands at 193 k-points, spin-polarised): 93 s on 16 vCPUs (Intel Xeon).", "r²SCAN single point with density of states (12 atoms, 128 k-points, 1,024-point k-mesh for the density of states, spin-polarised): 29 s on 16 vCPUs (Intel Xeon).", "r²SCAN+SOC single point with density of states (12 atoms, 128 k-points, 1,024-point k-mesh for the density of states): 84 s on 16 vCPUs (Intel Xeon).", "Together these used 4.2 vCPU-hours."]}}